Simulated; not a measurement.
{"formula": "Sr2Co2Ge2N", "space_group": "C2/m", "property": "magnetic ground state among collinear orders", "method": {"name": "r²SCAN", "program": "dft", "known_error": "On metals of V to Ni other than oxides and halides in our tests, it told rightly whether a magnet has a net moment or is an antiferromagnet in 82 of 96, made strong magnets' net moments 14% too large on average, and gave moments to 13 of 22 that have no magnetic order. Its competing phases and elements may have used any of our builds. Put on one zero, their energies agreed within 0.13 meV per atom in nine of ten, but about one magnetic run in fifty ended in another state."}, "notes": ["The moments are spins alone, and a site's is that within a sphere whose radius is about 0.4 of its atom's shortest bond.", "Plain r²SCAN's moments in the antiferromagnetic metals that we tested were about right where the measured ones are large, but 1 to 2 μB too high where those are about 2 μB or less. Plain r²SCAN also gives moments, small or large, to many metals that have no magnetic order.", "r²SCAN puts the magnetic metals Cr, Fe and Co too low in energy beside many of their compounds, so this crystal's energy above the hull may be too high."], "caution": "Some of these results are doubtful; see the notes after them.", "values": {"magnetic_order": "antiferromagnetic", "kind_of_order_is_decided_in_this_method": true, "net_moment_μB_per_formula_unit": 0.0, "site_moments_μB": {"Co": [1.19, -1.19]}, "list_of_orders": [{"order": "spins opposed in none of the Co–Co pairs at 3.16 Å, none at 3.52 Å, all at 5.63 Å and 1/5 at 6.02 Å (0.8 μB on Co)", "energy_meV_per_magnetic_atom": -0.7}, {"order": "parallel spins (0.8 μB on Co)", "energy_meV_per_magnetic_atom": 0}, {"order": "the ground state's order (spins opposed in half of the Co–Co pairs at 3.16 Å, all at 3.52 Å, half at 5.63 Å and 3/5 at 6.02 Å)", "energy_meV_per_magnetic_atom": 7.9}, {"order": "spins opposed in half of the Co–Co pairs at 3.16 Å, all at 3.52 Å, half at 5.63 Å and 2/5 at 6.02 Å", "energy_meV_per_magnetic_atom": 8.2}]}, "structure": {"cell": {"a": 11.904, "b": 4.019, "c": 7.208, "beta": 130.35}, "sites": [["Sr", "4i", 0.4448, 0, 0.1874], ["Co", "4i", 0.1791, 0, 0.2891], ["Ge", "4i", 0.1865, 0, 0.6249], ["N", "2a", 0, 0, 0]], "relaxed_in": "r²SCAN", "starting_structure": "a calculated one from the Alexandria database"}, "ground_state": {"method": "r²SCAN", "program": "dft", "energy_above_hull_meV_per_atom": 18}, "notes_on_the_results": {"notes": ["By their coarse meshes of k-points, the list's energies can be several meV off.", "Spins are opposed in half of the Co–Co pairs at 3.08 Å and in all at 3.54 Å. The spins form alternating (111) layers, 2.7 Å apart. The pairs that N bridges at over 140° are Co–N–Co at 3.54 Å (180°), all opposed.", "This is the lowest state found from 16 collinear starts. The list's distances and energies, per Co, are from rougher runs with fewer k-points, on the structure relaxed from parallel spins. With the two compared states relaxed and with the full k-points, this state lies 11.1 meV per Co below parallel spins. The order that is lowest in the list ends 11.9 meV per Co above this one. The list leaves out further states, from +24 up.", "In its magnetic order, a distortion strains the crystal by up to 0.6% and shifts atoms by up to 0.03 Å, which is averaged out in the structure that is given."]}}